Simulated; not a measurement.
{"formula": "LaPd3", "space_group": "Pm-3m", "property": "relaxed structure and ground state", "method": {"name": "LDA", "program": "dft", "in_general": "The crystal is relaxed with density functional theory in a plane-wave PAW code, using LDA, the local density approximation, with spin. DFT starts from a learned potential's guess (PET-MAD or PET-OMat) where that lies near the starting structure, and from the starting structure too where the guess goes far. A few collinear magnetic orders are tried wherever a moment survives, and the relaxation keeps the starting symmetry unless such an order lowers it. All this is at 0 K, for perfectly ordered crystals, without zero-point energy, spin–orbit coupling, a Hubbard U or long-range dispersion forces.", "caveats": ["Its PAW files were made for PBE, and in tests two programs' LDA formation energies typically differed by 0.01 eV per atom, and by 0.02 in oxides."]}, "values": {"volume_Å3_per_atom": 17.36, "density_g_per_cm3": 10.96, "formation_energy_eV_per_atom": -0.796, "band_gap_eV": 0.0, "magnetic_order": "none"}, "structure": {"cell": {"a": 4.11}, "sites": [["La", "1a", 0, 0, 0], ["Pd", "3c", 0, 0.5, 0.5]], "relaxed_in": "LDA", "starting_structure": "a measured one from the Crystallography Open Database", "before_relaxation": {"space_group": "Pm-3m", "cell": {"a": 4.228}, "sites": [["La", "1a", 0, 0, 0], ["Pd", "3c", 0, 0.5, 0.5]]}}, "measured": ["Measured at an unlisted temperature: a = 4.228 Å (Croft and Levine, Journal of Applied Physics 53, 2122, 1982; COD 1523422). The relaxed volume is 8.1% smaller."], "notes_on_the_results": {"notes": ["Relaxed LaPd₃: space group Pm-3m, 4 atoms in the primitive cell, 17.36 Å³ per atom, 10.96 g/cm³", "Neighbours: La has 12 Pd at 2.91 Å [cuboctahedron]. Pd has 4 La at 2.91 Å and 8 Pd at 2.91 Å [cuboctahedron].", "Formation energy: −0.796 eV per atom, from double hcp La (space group P6_3/mmc) and fcc Pd (space group Fm-3m).", "Magnetism: no moments. No lower state came from starting with parallel spins.", "Band gap (LDA): none, so it is a metal. The density of states at the Fermi level, averaged over about 0.1 eV, is 0.23 per eV per atom."]}, "run_times": {"this_calculation": ["LDA single point, 4 runs (4 atoms): from 3 s (500 k-points, light settings) to 4 s (500 k-points, spin-polarised, light settings) on 4 vCPUs (AMD EPYC), summing to 15 s.", "LDA relaxation, 2 runs (4 atoms): 5 s (9×9×9 k-mesh, 5 steps) and 10 s (3,456 k-points, 4 steps) on 4 vCPUs (AMD EPYC).", "LDA single point with band energies (4 atoms, 686 k-points, bands at 118 k-points): 6 s on 4 vCPUs (AMD EPYC).", "Together these used 2.4 vCPU-minutes."]}}